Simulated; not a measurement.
{"formula": "SrSc2S4", "space_group": "Pnma", "property": "lattice thermal conductivity", "of": {"temperature_K": 300}, "method": {"name": "the phonons' Boltzmann equation with three-phonon, four-phonon and isotope scattering, and wave-like tunnelling between branches, on forces from r²SCAN", "program": "The DFT code, phono3py 4.13 and FourPhonon 1.3, with our own scripts for the force constants", "known_error": "In our test of r²SCAN near 300 K on 44 crystals that are bonded in three dimensions, it lay typically 13% above single crystals' measured values and 50% above polycrystals', and one in ten was off by a factor of 2."}, "notes": ["The conductivity is a mean over directions, for the perfect lattice as it is at 0 K, whether or not that survives to this temperature.", "The force constants were fitted to the forces in 50 randomly displaced supercells, with Born charges found by perturbation theory with r²SCAN.", "The strongest bonds set the cubic forces' share, which says little of a loosely held atom.", "The carriers' medians are weighted by the heat that each mode carries, and that of the free path needn't be the product of the other two. These medians follow whichever modes still carry the heat, so more scattering can raise them.", "The carriers' speed along a direction is only its part that way, and the figures that name no direction are of the mean.", "Branches are counted from the lowest at each wavevector.", "The phonons' mesh has 195 wavevectors, and a listed mode's share of the heat is that of all its equivalent wavevectors together. The modes nearest Γ also stand for the longer waves that the mesh misses, so their shares, and those of the lowest frequencies, depend on the mesh.", "Tunnelling between branches is in the conductivity, and is left out of the shares of the heat and of the medians.", "The grains' walls are taken to scatter every phonon. The values by axis within one grain have the bulk crystal's tunnelling.", "An element's sites are numbered in the order in which the structure lists them.", "Wavevectors q are in the reciprocal axes of the conventional cell.", "The remaining notes are on the crystal's structure and ground state.", "The gap in r²SCAN is typically 20 to 30% too narrow, by our tests."], "structure": {"cell": {"a": 11.692, "b": 3.793, "c": 13.707}, "sites": [["Sr", "4c", 0.2392, 0.25, 0.1661], ["Sc", "4c", 0.0598, 0.25, 0.3903], ["Sc", "4c", 0.0811, 0.25, 0.9014], ["S", "4c", 0.0863, 0.25, 0.5747], ["S", "4c", 0.2964, 0.25, 0.8398], ["S", "4c", 0.3777, 0.25, 0.5269], ["S", "4c", 0.4721, 0.25, 0.2844]], "relaxed_in": "r²SCAN", "starting_structure": "a measured one from the Crystallography Open Database"}, "values": {"conductivity_W_per_m_K": 3.8, "conductivity_by_axis_W_per_m_K": {"a": 2.8, "b": 5.9, "c": 2.7}, "isotopically_pure_conductivity_W_per_m_K": 3.8, "conductivity_in_100_nm_grains_W_per_m_K": 2.8, "conductivity_by_axis_within_one_100_nm_grain_W_per_m_K": {"a": 1.9, "b": 4.6, "c": 1.9}, "frequency_below_which_heat_is_carried_in_100_nm_grains_cm-1": {"50%": 85, "90%": 210}, "percent_of_heat_by_the_lowest_three_branches_in_100_nm_grains": 37, "lattice_thermal_diffusivity_mm2_per_s": 2.2, "isochoric_heat_capacity_MJ_per_m3_K": 1.74, "heat_carriers": {"median_free_path_nm": 25, "median_speed_km_per_s": 3.0, "median_lifetime_ps": 6.8, "percent_of_heat_capacity_that_carries_half_the_heat": 1.0}, "heat_carriers_along_the_best_direction": {"median_speed_km_per_s": 2.0, "median_lifetime_ps": 5.1, "percent_of_heat_capacity_that_carries_half_the_heat": 1.9}, "heat_carriers_along_the_worst_direction": {"median_speed_km_per_s": 2.4, "median_lifetime_ps": 12, "percent_of_heat_capacity_that_carries_half_the_heat": 0.27}, "frequency_below_which_heat_is_carried_cm-1": {"50%": 67, "90%": 183}, "percent_of_heat_by_frequency_cm-1": {"0 to 50": 35, "50 to 75": 23, "75 to 100": 11, "100 to 125": 7, "125 to 150": 10, "150 to 175": 4, "175 to 200": 3, "200 to 225": 2, "225 to 250": 2, "over 250": 5}, "percent_of_heat_by_branch": {"1": 17, "2": 20, "3": 13, "4": 4, "5": 8, "6": 2, "7 to 84": 38}, "modes_that_carry_the_most_heat": [{"branch": 3, "at": "q = (0, 1/13, 0)", "equivalent_wavevectors": 2, "frequency_cm-1": 44, "speed_km_per_s": 6.3, "lifetime_ps": 32, "percent_of_heat": 4.7}, {"branch": 2, "at": "q = (0, 1/13, 1/3)", "equivalent_wavevectors": 4, "frequency_cm-1": 38, "speed_km_per_s": 3.4, "lifetime_ps": 35, "percent_of_heat": 2.8}, {"branch": 3, "at": "q = (1/5, 1/13, 0)", "equivalent_wavevectors": 4, "frequency_cm-1": 54, "speed_km_per_s": 5.9, "lifetime_ps": 13, "percent_of_heat": 2.6}, {"branch": 2, "at": "q = (1/5, 1/13, 1/3)", "equivalent_wavevectors": 8, "frequency_cm-1": 43, "speed_km_per_s": 3.4, "lifetime_ps": 18, "percent_of_heat": 2.6}, {"branch": 3, "at": "q = (1/5, 0, 0)", "equivalent_wavevectors": 2, "frequency_cm-1": 34, "speed_km_per_s": 5.9, "lifetime_ps": 26, "percent_of_heat": 2.5}, {"branch": 5, "at": "q = (1/5, 0, 1/3)", "equivalent_wavevectors": 4, "frequency_cm-1": 61, "speed_km_per_s": 5.3, "lifetime_ps": 12, "percent_of_heat": 2.5}, {"branch": 2, "at": "q = (1/5, 1/13, 0)", "equivalent_wavevectors": 4, "frequency_cm-1": 33, "speed_km_per_s": 3.6, "lifetime_ps": 27, "percent_of_heat": 2.1}, {"branch": 5, "at": "q = (0, 1/13, 1/3)", "equivalent_wavevectors": 4, "frequency_cm-1": 67, "speed_km_per_s": 5.8, "lifetime_ps": 8.2, "percent_of_heat": 1.9}], "heat_capacity_weighted_anharmonic_linewidth_percent_of_frequency": 1.4, "cubic_forces_at_classical_thermal_displacements_percent_of_harmonic": 17, "four_phonon_percent_of_heat_carrying_phonons_scattering": 5, "tunnelling_percent_of_conductivity": 9}, "ground_state": {"method": "r²SCAN", "program": "dft", "energy_above_hull_meV_per_atom": 0, "magnetic_order": "none"}, "notes_on_the_results": {"notes": ["The conductivity would be 6% higher without four-phonon scattering, and 1% lower in the relaxation-time approximation.", "Our own correction for the longest sound waves, which phono3py's mesh samples poorly, gives 13% of the conductivity.", "Tunnelling isn't calculated again for the mean values without four-phonon scattering, with one isotope of each element and in grains, but is held at 0.33 W/(m K).", "By the fitted force constants, the lowest optical mode at Γ is 69 cm⁻¹, moving the atoms mostly along a, with 42% of its kinetic energy on Sr, 32% on S (13% on S4) and 26% on Sc (17% on Sc1); and the lowest mode of the waves that double the cell, at q = (0, 0, 1/2), is 39 cm⁻¹, moving the atoms mostly along a, with 40% of its kinetic energy on S (10% on S1 and 10% on S4), 31% on Sr and 29% on Sc (15% on Sc1 and 14% on Sc2). Under 40 cm⁻¹ the fit can be off by tens of cm⁻¹, and can hide a weak instability.", "A separate calculation of its harmonic spectrum, by frozen waves, found no imaginary mode at its own wavevectors."]}, "run_times": {"this_property": ["Drawing of randomly displaced supercells: 2 s on 4 vCPUs (AMD EPYC).", "r²SCAN single point, 54 runs: from 22 s (84 atoms, 5 k-points) to 86 s (140 atoms, 2×2×2 k-mesh) on 16 vCPUs (AMD EPYC), summing to 37 min.", "r²SCAN DFPT permittivity and Born charges with their ground state (28 atoms, 24 k-points, further k-points of its own for the field's response): 60 s on 16 vCPUs (AMD EPYC).", "phono3py and FourPhonon, phonon Boltzmann transport with three-phonon scattering and randomly sampled four-phonon processes, after a fit of force constants to given forces (28 atoms, 195 three-phonon q-points): 8.1 min on 16 vCPUs (AMD EPYC).", "Together these used 12 vCPU-hours."]}}